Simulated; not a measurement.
{"formula": "ZnInAlTe2Se2", "space_group": "P1", "property": "lattice thermal conductivity", "of": {"temperature_K": 600}, "method": {"name": "the phonons' Boltzmann equation with three-phonon, four-phonon and isotope scattering, and wave-like tunnelling between branches, on forces from r²SCAN+rVV10", "program": "The DFT code, phono3py 4.13 and FourPhonon 1.3, with our own scripts for the force constants", "known_error": "In our test of r²SCAN near 300 K on 44 crystals that are bonded in three dimensions, it lay typically 13% above single crystals' measured values and 50% above polycrystals', and one in ten was off by a factor of 2."}, "notes": ["In and Al are ordered here on sites with like surroundings, over which a real sample may mix them at random. The conductivity is the ordered model's. Scattering by disorder is left out, so the disordered alloy's may be several times lower, above all where it mixes unlike masses.", "The conductivity is a mean over directions, for the perfect lattice as it is at 0 K, whether or not that survives to this temperature.", "The force constants were fitted to the forces in 296 randomly displaced supercells, with Born charges found by perturbation theory with r²SCAN.", "The strongest bonds set the cubic forces' share, which says little of a loosely held atom.", "The carriers' medians are weighted by the heat that each mode carries, and that of the free path needn't be the product of the other two. These medians follow whichever modes still carry the heat, so more scattering can raise them.", "Branches are counted from the lowest at each wavevector.", "The phonons' mesh has 1,521 wavevectors, and a listed mode's share of the heat is that of all its equivalent wavevectors together. The modes nearest Γ also stand for the longer waves that the mesh misses, so their shares, and those of the lowest frequencies, depend on the mesh.", "Tunnelling between branches is in the conductivity, and is left out of the shares of the heat and of the medians.", "An element's sites are numbered in the order in which the structure lists them.", "Wavevectors q are in the reciprocal axes of the conventional cell.", "The values leave out spin–orbit coupling.", "The remaining notes are on the crystal's structure and ground state.", "The gap in r²SCAN+rVV10 is typically 20 to 30% too narrow, by our tests.", "With spin–orbit coupling a gap in r²SCAN+rVV10 is usually too narrow, so it needn't be nearer the real one than the gap without."], "values": {"conductivity_W_per_m_K": 2.5, "conductivity_by_axis_W_per_m_K": {"a": 2.3, "b": 2.6, "c": 2.6}, "principal_conductivities_W_per_m_K": [2.2, 2.3, 2.8], "isotopically_pure_conductivity_W_per_m_K": 2.5, "conductivity_in_100_nm_grains_W_per_m_K": 1.6, "conductivity_by_axis_within_one_100_nm_grain_W_per_m_K": {"a": 1.6, "b": 1.8, "c": 1.7}, "frequency_below_which_heat_is_carried_in_100_nm_grains_cm-1": {"50%": 39, "90%": 73}, "percent_of_heat_by_the_lowest_three_branches_in_100_nm_grains": 79, "lattice_thermal_diffusivity_mm2_per_s": 1.7, "isochoric_heat_capacity_MJ_per_m3_K": 1.43, "heat_carriers": {"median_free_path_nm": 43, "median_speed_km_per_s": 1.9, "median_lifetime_ps": 20, "percent_of_heat_capacity_that_carries_half_the_heat": 1.0}, "frequency_below_which_heat_is_carried_cm-1": {"50%": 32, "90%": 66}, "percent_of_heat_by_frequency_cm-1": {"0 to 10": 5, "10 to 20": 19, "20 to 30": 21, "30 to 40": 21, "40 to 50": 15, "50 to 60": 6, "60 to 70": 5, "70 to 80": 4, "over 80": 4}, "percent_of_heat_by_branch": {"1": 36, "2": 28, "3": 22, "4": 3, "5": 3, "6": 3, "7 to 21": 5}, "modes_that_carry_the_most_heat": [{"branch": 1, "at": "q = (0, 1/13, 0)", "equivalent_wavevectors": 2, "frequency_cm-1": 9, "speed_km_per_s": 2.4, "lifetime_ps": 170, "percent_of_heat": 1.9}, {"branch": 3, "at": "q = (0, 1/13, 0)", "equivalent_wavevectors": 2, "frequency_cm-1": 16, "speed_km_per_s": 3.3, "lifetime_ps": 82, "percent_of_heat": 1.7}, {"branch": 1, "at": "q = (1/13, 0, 0)", "equivalent_wavevectors": 2, "frequency_cm-1": 9, "speed_km_per_s": 2.2, "lifetime_ps": 160, "percent_of_heat": 1.6}, {"branch": 3, "at": "q = (1/13, 0, 0)", "equivalent_wavevectors": 2, "frequency_cm-1": 17, "speed_km_per_s": 3.5, "lifetime_ps": 63, "percent_of_heat": 1.5}, {"branch": 3, "at": "q = (0, 0, 1/9)", "equivalent_wavevectors": 2, "frequency_cm-1": 21, "speed_km_per_s": 3.5, "lifetime_ps": 53, "percent_of_heat": 1.3}, {"branch": 1, "at": "q = (1/13, 0, −1/9)", "equivalent_wavevectors": 2, "frequency_cm-1": 10, "speed_km_per_s": 1.7, "lifetime_ps": 190, "percent_of_heat": 1.2}, {"branch": 3, "at": "q = (1/13, 0, −1/9)", "equivalent_wavevectors": 2, "frequency_cm-1": 22, "speed_km_per_s": 3.5, "lifetime_ps": 40, "percent_of_heat": 1.1}, {"branch": 1, "at": "q = (0, 1/13, −1/9)", "equivalent_wavevectors": 2, "frequency_cm-1": 10, "speed_km_per_s": 1.7, "lifetime_ps": 170, "percent_of_heat": 1.1}], "heat_capacity_weighted_anharmonic_linewidth_percent_of_frequency": 2.5, "that_linewidth_without_four_phonon_scattering_percent": 1.4, "cubic_forces_at_classical_thermal_displacements_percent_of_harmonic": 26, "four_phonon_percent_of_heat_carrying_phonons_scattering": 14, "tunnelling_percent_of_conductivity": 3}, "structure": {"cell": {"a": 5.735, "b": 5.843, "c": 7.154, "alpha": 112.98, "beta": 113.24, "gamma": 90.08}, "sites": [["Zn", "1a", 0, 0, 0], ["In", "1a", 0.2698, 0.7639, 0.4976], ["Al", "1a", 0.4985, 0.5338, 0.9952], ["Te", "1a", 0.0924, 0.167, 0.7368], ["Te", "1a", 0.8464, 0.37, 0.2586], ["Se", "1a", 0.3969, 0.8993, 0.2369], ["Se", "1a", 0.6493, 0.6235, 0.7569]], "relaxed_in": "r²SCAN+rVV10", "starting_structure": "a calculated one from the Open Quantum Materials Database"}, "ground_state": {"method": "r²SCAN+rVV10", "program": "dft", "energy_above_hull_meV_per_atom": 53, "magnetic_order": "none"}, "notes_on_the_results": {"notes": ["The direction of the lowest principal value lies 36° from the normal to a and b.", "The conductivity would be 18% higher without four-phonon scattering, and unchanged in the relaxation-time approximation.", "Our own correction for the longest sound waves, which phono3py's mesh samples poorly, gives 11% of the conductivity.", "The grains' walls are taken to scatter every phonon. The conductivity in grains includes 0.07 W/(m K) of tunnelling, which was calculated again with the walls' scattering added to the modes' widths. The values by axis within one grain include tunnelling.", "By the fitted force constants, the lowest optical mode at Γ is 63 cm⁻¹, with 42% of its kinetic energy on Te (23% on Te2 and 19% on Te1), 21% on In, 20% on Zn and 15% on Se; and the lowest mode of the waves that double the cell, at q = (1/2, 1/2, 1/2), is 36 cm⁻¹, with 39% of its kinetic energy on Te (29% on Te1 and 10% on Te2), 32% on In and 17% on Se (14% on Se2). Under 40 cm⁻¹ the fit can be off by tens of cm⁻¹, and can hide a weak instability. A mode can be low because its atoms are heavy, so these shares needn't show which atom is held most loosely.", "A separate calculation of its harmonic spectrum, by frozen waves, found no imaginary mode at its own wavevectors."]}, "run_times": {"this_property": ["Drawing of randomly displaced supercells: 2 s on 4 vCPUs (AMD EPYC).", "r²SCAN+rVV10 single point, 208 runs: from 5 s (35 atoms, 6 k-points) to 37 s (35 atoms, 16 k-points) on 16 vCPUs, summing to 54 min.", "r²SCAN+rVV10 single point, 92 runs: from 20 s (21 atoms, 9 k-points) to 40 s (21 atoms, 12 k-points) on 4 vCPUs (Intel Xeon), summing to 42 min.", "r²SCAN DFPT permittivity and Born charges with their ground state (7 atoms, 96 k-points, 294-point k-mesh for the density and further k-points of its own for the field's response): 2.1 min on 16 vCPUs (Intel Xeon).", "phono3py and FourPhonon, phonon Boltzmann transport with three-phonon scattering and randomly sampled four-phonon processes, after a fit of force constants to given forces (7 atoms, 1,521 three-phonon q-points): 9.9 min on 16 vCPUs (AMD EPYC).", "Together these used 20 vCPU-hours."]}}